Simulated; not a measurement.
{"formula": "YAgF4", "space_group": "P4/mmm", "property": "Seebeck coefficient against doping and temperature", "of": {"carriers": "holes"}, "method": {"name": "Boltzmann equation at a constant relaxation time, on HSE06's bands with spin–orbit coupling, as our own script fitted them to its levels and r²SCAN's", "program": "The DFT code and BoltzTraP2 26.3.1", "known_error": "In our only tests with gaps over 1 eV in r²SCAN, on three oxides and TiCoSb, whose gaps reach 2.2 eV, it fell short of all 14 measured coefficients, typically by a third."}, "notes": ["BoltzTraP2 interpolated the bands from 95 k-points that symmetry leaves distinct, and misses further points near the edges by about 1 meV.", "Each mass is that of one parabolic band with as many holes and the same conductivity or Seebeck coefficient.", "The values without an axis are for grains of all orientations side by side.", "While one sign of carrier conducts, the coefficient depends on how the relaxation time changes with energy, and not on its length. The second set of values has scattering in proportion to the density of states, which in doped crystals missed measurements by more, nearly always falling short, and sometimes had the wrong sign.", "Doping only moves the Fermi level in the static crystal's bands, which is crude at 10²¹ per cm³. Phonon drag and polarons are left out, and whether the crystal can be so doped or so heated isn't calculated.", "The remaining notes are on the crystal's structure and ground state.", "r²SCAN puts Cu's and Ag's filled d levels too high, so such a compound's gap is typically 1 to 2 eV too narrow, and can close."], "caution": "Some of these results are doubtful; see the notes after them.", "values": {"net_doping_per_cm3": [1e+18, 1e+19, 1e+20, 1e+21], "seebeck_coefficient_microvolt_per_K": {"300 K": [861, 662, 464, 263], "600 K": [886, 687, 488, 288], "900 K": [909, 710, 512, 312]}, "seebeck_coefficient_with_scattering_by_density_of_states_microvolt_per_K": {"300 K": [857, 659, 460, 263], "600 K": [890, 691, 493, 293], "900 K": [913, 714, 516, 317]}, "seebeck_coefficient_by_axis_microvolt_per_K": {"a": {"300 K": [866, 668, 469, 269], "600 K": [886, 687, 488, 288], "900 K": [902, 703, 505, 305]}, "c": {"300 K": [858, 660, 462, 260], "600 K": [885, 687, 488, 288], "900 K": [912, 713, 515, 316]}}, "conductivity_over_relaxation_time_1e18_per_ohm_m_s": {"300 K": [0.0015, 0.015, 0.15, 1.5], "600 K": [0.001, 0.01, 0.1, 1.0], "900 K": [0.00079, 0.0079, 0.078, 0.77]}, "conductivity_over_relaxation_time_by_axis_1e18_per_ohm_m_s": {"a": {"300 K": [0.00067, 0.0067, 0.067, 0.66], "600 K": [0.00048, 0.0048, 0.048, 0.47], "900 K": [0.00036, 0.0036, 0.036, 0.35]}, "c": {"300 K": [0.0032, 0.032, 0.32, 3.1], "600 K": [0.0022, 0.022, 0.22, 2.1], "900 K": [0.0016, 0.016, 0.16, 1.6]}}, "fermi_level_below_the_valence_band_top_eV": {"300 K": [-0.21, -0.15, -0.09, -0.03], "600 K": [-0.46, -0.34, -0.22, -0.1], "900 K": [-0.72, -0.54, -0.36, -0.18]}, "conductivity_mass_in_electron_masses": {"300 K": [19, 19, 19, 19], "600 K": [27, 27, 27, 28], "900 K": [36, 36, 36, 37]}, "seebeck_mass_in_electron_masses": {"300 K": [17, 17, 17, 16], "600 K": [10, 10, 10, 10], "900 K": [8.3, 8.3, 8.3, 8.1]}, "highest_power_factor_over_relaxation_time_1e10_W_per_m_K2_s": {"300 K": 10, "600 K": 8.5, "900 K": 7.5}, "doping_at_that_power_factor_per_cm3": {"300 K": 1e+21, "600 K": 1e+21, "900 K": 1e+21}, "seebeck_coefficient_at_that_power_factor_microvolt_per_K": {"300 K": 263, "600 K": 288, "900 K": 312}, "gap_of_these_bands_eV": 4.64}, "structure": {"cell": {"a": 3.817, "c": 5.851}, "sites": [["Ag", "1a", 0, 0, 0], ["Y", "1d", 0.5, 0.5, 0.5], ["F", "4i", 0, 0.5, 0.2852]], "relaxed_in": "r²SCAN", "starting_structure": "a calculated one, made by putting other elements into a structure from the Materials Project or the Crystallography Open Database and relaxing it with the learned potential PET-OMat"}, "ground_state": {"method": "r²SCAN", "program": "dft", "energy_above_hull_meV_per_atom": 43, "magnetic_order": "none"}, "notes_on_the_results": {"notes": ["The holes are so heavy that they may hop rather than move in bands, which the calculation assumes.", "The bands are r²SCAN's, corrected by a fit to HSE06's own levels at 63 k-points. Near the edges the fit misses a point that is left out of it by about 1 meV, on average.", "The bands have a gap of 4.64 eV, against a gap of 3.05 eV in r²SCAN with spin–orbit coupling.", "Within 0.3 eV of their top, the valence bands have maxima at Γ (one valley), at Γ (one valley, 0.18 eV lower) and at Z (one valley, 0.25 eV lower). Valleys with a barrier of under 15 meV between them count as one.", "The highest power factor is sought among the dopings of 10¹⁷ to 10²¹ per cm³ that give the coefficient the carriers' own sign, and leave the Fermi level within 0.5 eV of the gap. At 300, 600 and 900 K it is still rising at one of those limits.", "The remaining notes are on the crystal's structure and ground state.", "The crystal lies 43 meV per atom above another structure of this formula, one built by analogy with a form of KGdF₄, in space group Pnma."]}, "run_times": {"this_property": ["r²SCAN+SOC single point with band energies, 4 runs (6 atoms, 100 k-points): from 6 s (bands at 16 k-points) to 33 s (bands at 60 k-points) on 4 vCPUs, summing to 69 s.", "Gaussian-process model of a hybrid's correction to the bands, 3 runs: 1 to 2 s each on 4 vCPUs (AMD EPYC), summing to 4 s.", "HSE06+SOC single point with band energies, 2 runs (6 atoms, 64 k-points, light settings): 21 s (bands at 20 k-points) and 24 s (bands at 28 k-points) on 16 vCPUs (AMD EPYC).", "BoltzTraP2, band interpolation and Boltzmann transport (6 atoms, 6 bands, 95 irreducible k-points): 6 s on 4 vCPUs (AMD EPYC).", "BoltzTraP2, band interpolation and search for valleys (6 atoms, 6 bands, 95 irreducible k-points): 3 s on 4 vCPUs (AMD EPYC).", "Together these used 17 vCPU-minutes."]}}